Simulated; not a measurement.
{"material": "amorphous Si₅₅Y₄₀B₅ oxide", "nominal_atomic_percent": {"B": 1.8, "O": 63.96, "Si": 19.82, "Y": 14.41}, "how_its_cells_were_made": "The learned potential PET-MAD-S 1.6 cooled 6 melts of about 98 atoms (starting temperature 3800 to 4500 K) at 110 to 120 K/ps, with its pressure corrected to DFT's, to 45% of their starting temperature, and then to 300 K in a few ps. VASP, in r²SCAN+rVV10 without spin, then relaxed each glass's atoms and volume at 0 K. Springs kept the hot anions from pairing. So fast a quench leaves more disorder than a real glass has, and the composition may really crystallise or unmix.", "cells": 6, "density": {"method": "The volume that VASP's r²SCAN+rVV10 gave after the learned potential's quench.", "known_error": "It was 4% from the measured density (root mean square) in 45 oxide glasses and dense films.", "g_per_cm3": 3.54}, "thermal_conductivity": {"method": "Calculated by the harmonic theory of Allen and Feldman, in r²SCAN+rVV10 without spin, by our plane-wave PAW DFT code. That relaxed each cell's atoms again at its volume, to 0.003 eV/Å, and found its force constants by perturbation theory, at 500 eV and Γ. They were interpolated to 4×4×4 wavevectors, with the long-ranged forces of the Born charges. A mode's diffusivity sums its couplings to the others by the heat flux, and we gave that sum's delta function a Gaussian's standard deviation of 1.3 meV, which is four spacings of the lower half of the modes. The modes have Bose–Einstein statistics, and the structure is frozen at every temperature. Anharmonicity, the long free paths of sound waves, any electrons' heat and a film's interfaces are left out.", "known_error": "It usually reads low, and it failed its check on films. For about 55 bulk oxide glasses at room temperature, it gave a median 0.8 of the measured value, and 0.65 to 1.1 for eight in ten. About a quarter of those were measured as diffusivities, which we multiplied by our own heat capacities. For 19 oxide and nitride films the median was 0.8 too, but that range was 0.5 to 1.6, and it predicted the changes between one laboratory's films no better than assuming none. In–Zn and In–Ga–Zn oxides read 0.45 to 0.75, and no oxide of Hf or Zr could be checked. Other temperatures are nearly unchecked, and the cold values can be much lower still, as Si₃N₄'s was at 100 K.", "numerical_tests": "In tests on three to fourteen oxide cells each, other k-points, a higher cutoff or HSE06 moved the value at 300 K by under 2%. Twice the atoms moved Al₂O₃'s by 2%, and SiO₂'s by −1 ± 8%. VASP's force constants, with our own sum, agreed within 3% in two cells.", "cautions": ["Some of these results are doubtful; see the notes after them."], "at_300_k_w_per_m_k": 0.711, "its_standard_error_over_the_cells": 0.01, "by_cell_at_300_k_w_per_m_k": {"1": 0.695, "2": 0.708, "3": 0.75, "4": 0.743, "5": 0.695, "6": 0.677}, "thermal_diffusivity_at_300_k_mm2_per_s": 0.351, "by_temperature_w_per_m_k": {"100 K": 0.395, "150 K": 0.523, "200 K": 0.608, "250 K": 0.668, "300 K": 0.711, "400 K": 0.77, "500 K": 0.807, "600 K": 0.83}, "notes_on_the_results": {"cautions": ["In cell 6, some interpolated modes away from Γ are imaginary, and are left out."]}}, "minimum_thermal_conductivity": {"method": "Cahill and Pohl's formula, for comparison, with the speeds of sound from Voigt's averages of VASP's r²SCAN+rVV10 elastic constants. For those a learned potential proposed how the ions follow a strain.", "known_error": "For about 75 oxides and nitrides, the value at 300 K was a median 1.0 times the measured one, and 0.7 to 1.6 for eight in ten. Such cells' Young's moduli average about a fifth under the measured ones, so the speeds are probably a tenth low.", "longitudinal_and_transverse_speeds_km_per_s": [5.54, 3.05], "at_300_k_w_per_m_k": 1.0, "at_high_temperature_w_per_m_k": 1.1}, "thermodynamics": {"method": "Our harmonic sums over the same r²SCAN+rVV10 modes of our DFT code, at constant volume.", "known_error": "They weren't checked against measurements. They leave out anharmonicity, expansion, the glass transition and the configurational entropy.", "heat_capacity_j_per_g_k": {"100 K": 0.228, "150 K": 0.346, "200 K": 0.439, "250 K": 0.513, "300 K": 0.573, "400 K": 0.659, "500 K": 0.715, "600 K": 0.753}, "vibrational_entropy_at_300_k_j_per_k_and_mole_of_atoms": 16.8, "zero_point_energy_mev_per_atom": 89.2}, "vibrations": {"method": "Our sums over the same harmonic r²SCAN+rVV10 modes and Allen–Feldman diffusivities of our DFT code, with the cells pooled. A participation ratio is 1 where all atoms share a mode's energy equally.", "known_error": "They weren't checked against measurements. In four cells of various glasses, VASP's wavenumbers agreed within about 5 cm⁻¹ (root mean square). So small a cell describes the lowest band poorly, and overstates a localised mode's participation ratio.", "columns": ["per cent of the modes", "their mean diffusivity in mm²/s", "per cent of the conductivity at 300 K", "their mean participation ratio at Γ", "per cent of the infrared intensity at Γ, by the Born charges of every cell"], "by_wavenumber_per_cm": {"0 to 100": [6.9, 0.736, 21.8, 0.3, 0.7], "100 to 200": [16.1, 0.489, 32.5, 0.36, 3.2], "200 to 300": [14.8, 0.332, 18.9, 0.4, 7.3], "300 to 400": [12.8, 0.237, 10.4, 0.38, 7.9], "400 to 500": [11.6, 0.239, 8.2, 0.38, 11.6], "500 to 600": [8.4, 0.206, 4.4, 0.33, 6.2], "600 to 700": [4.0, 0.085, 0.7, 0.19, 2.6], "700 to 800": [4.3, 0.095, 0.7, 0.17, 4.2], "800 to 900": [3.7, 0.067, 0.3, 0.1, 8.8], "900 to 1000": [7.5, 0.153, 1.1, 0.17, 20.1], "1000 to 1100": [6.2, 0.189, 0.8, 0.14, 14.5], "1100 to 1200": [2.7, 0.213, 0.3, 0.07, 7.7], "1200 to 1300": [0.5, 0.074, 0.0, 0.03, 1.8], "1300 to 1400": [0.2, 0.047, 0.0, 0.02, 1.6], "1400 to 1500": [0.4, 0.041, 0.0, 0.02, 1.8]}}, "dielectric_response": {"method": "Perturbation theory in r²SCAN+rVV10 by our DFT code, on a shifted 2×2×2 mesh, with the ions' part from the harmonic modes at Γ. One soft mode can dominate that part in a cell, so these are medians over every cell.", "known_error": "These weren't themselves checked against measurements. In 356 oxide cells both constants were a median 2% above those of a method in VASP, whose static constant erred by about 25% against measured oxides. That one was 1.6 to 1.8 times too high for five of nine films with much La or Zr, and only 0.4 to 0.6 of the four highest measured constants, those of Nb₂O₅, SrTa₂O₆, LaLuO₃ and a bismuth borate.", "electronic_dielectric_constant": 2.84, "static_dielectric_constant": 9.3, "mean_born_charges_e": {"B": 2.2, "O": -1.88, "Si": 3.23, "Y": 3.64}}, "run_times": ["r²SCAN+rVV10 relaxation, perturbation theory with a field and Allen–Feldman sums in our DFT code, 6 runs (97 to 100 atoms): 443 to 516 s each on 16 vCPUs (AMD EPYC)."]}